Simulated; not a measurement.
{"series": "Selective deposition: CF₃C₂H₄SH [3,3,3-trifluoropropanethiol] on each surface", "what_changes": "the surface", "about": "These values are gathered from the members' own records, and the series may have further members that aren't given here. A pair of members is compared in the methods that have both. The methods disagree on it if two put it in opposite orders, each by more than any stated margin, and it's otherwise too close to tell if one is within that margin. Signs are counted likewise. A percentage is null where the mean size is within the margin. Agreement between methods doesn't show that they're right.", "quantities": [{"quantity": "the whole molecule's adsorption energy, in eV", "methods_and_checks": ["Plane-wave PAW DFT on slabs in the DFT code. Learned potentials proposed the structures, r²SCAN+rVV10 converged them, and any other method is a single point on those. Energies have no zero-point terms. The fastest of the searched reactions is taken for each member, by transition-state theory at 250 °C and 10 Pa, so its sort can change along the series. No rate can exceed the gas's collisions with a site. A star marks what is bound to the surface, and an amorphous face is one small patch, whose sites may not be typical. A product can fall back until its by-product leaves, or until a further step uses it up, which is assumed to take a second. An H atom that splits off an arriving molecule on a metal is assumed not to return. This method's transition states missed our check against measurements: r²SCAN+rVV10 put 18 of 19, mostly of small molecules on silicon and metals, lower against the gas than experiments do, and was off by 0.38 eV on average (76% of their mean size, or 3.7 decades in a rate at 250 °C), and rev-vdW-DF2 by 0.30 eV (59%). A second check judged r²SCAN+rVV10's mean errors by pass marks that we fixed beforehand. Its measurements are mostly of small molecules, and its desorptions mostly of weakly bound ones, near 200 K. The 55 free-energy barriers to desorption from metals were 22% off, mostly too high, which passes, but is no better than guessing one value for all (rev-vdW-DF2 was 30% off, mostly too low, and misses). Without Au and Ag r²SCAN+rVV10's error is 32%, which would miss. The 31 on bare oxides and graphite were 18% off, which passes (rev-vdW-DF2 was 29% off, and misses). The 20 prefactors of desorption were 1.5 decades off, mostly too high, which only just passes, but is no better than guessing one value for all. The 16 free-energy barriers to a first reaction on metals were 26% off, mostly too low, which misses (rev-vdW-DF2 was 26% off, mostly too low, and misses). The 14 free-energy barriers to a layer's decomposition on metals were 51% off, mostly too high, which misses, and is no better than guessing one value for all (rev-vdW-DF2 was 50% off, and misses). The worst was four times too high, in a perfect layer that left its fragments no free site, and 3 more layers gave no value. The 10 chances that a precursor reacts at a collision were 4.2 decades off, too high in 8, which misses, and is no better than guessing one value for all (rev-vdW-DF2 was 4.0 decades off, too high in 8, and misses). About half of those references are our estimates from the dose that saturates a face, whereas the calculation is for its best site. The 12 chances that H₂ or CH₄ reacts at a collision with a metal were 1.6 decades off, too high in 12, which passes (rev-vdW-DF2 was 1.0 decades off, too high in 10, and passes). The 43 full layers' densities were 27% off, which misses. On metals the outcome was right for 42 of 43 molecules that react on heating, and 18 of 27 that leave whole, which misses. Another 5 of its slowest cases hadn't ended. No rate was checked for a precursor of Mo, Ru or Hf, on a native oxide, or for any precursor on a layer. These are calculated steps on ideal slabs, and no forecast of whether or where a film grows, even where the methods agree. A rule that we built on such steps called 22 of 50 published cases of selective deposition rightly (44%), where always saying “no selectivity” gets 25."], "members": [{"member": "amorphous Al₂O₃ with 7.2 OH per nm²", "r²SCAN+rVV10": -0.99, "rev-vdW-DF2": -0.85, "optB88-vdW": -1.06, "HSE06-D3(BJ)": -0.98, "ωB97M-V": -1.02}, {"member": "amorphous HfO₂ with 6.7 OH per nm²", "r²SCAN+rVV10": -1.18, "rev-vdW-DF2": -0.91, "optB88-vdW": -1.17, "HSE06-D3(BJ)": -1.14, "ωB97M-V": -1.17}, {"member": "amorphous SiO₂ with 4.1 OH per nm²", "r²SCAN+rVV10": -0.82, "rev-vdW-DF2": -0.69, "optB88-vdW": -0.95, "HSE06-D3(BJ)": -0.76, "ωB97M-V": -0.84}, {"member": "amorphous Si₃N₄ with 4.3 NH₂ and 4.3 NH per nm²", "r²SCAN+rVV10": -0.79, "rev-vdW-DF2": -0.72, "optB88-vdW": -0.88, "HSE06-D3(BJ)": -0.86, "ωB97M-V": -0.78}, {"member": "bare Cu(111)", "r²SCAN+rVV10": -0.97, "rev-vdW-DF2": -0.74, "optB88-vdW": -0.83}, {"member": "bare Mo(110)", "r²SCAN+rVV10": -1.91, "rev-vdW-DF2": -1.71, "optB88-vdW": -1.69}, {"member": "bare Ru(0001)", "r²SCAN+rVV10": -1.94, "rev-vdW-DF2": -1.66, "optB88-vdW": -1.61}, {"member": "bare TiN(100)", "r²SCAN+rVV10": -0.99, "rev-vdW-DF2": -0.82, "optB88-vdW": -0.97}, {"member": "bare W(110)", "r²SCAN+rVV10": -2.01, "rev-vdW-DF2": -1.72, "optB88-vdW": -1.67}, {"member": "methylated amorphous SiO₂ (a model of SiOCH), with 2.8 Si–CH₃ and 1.4 OH per nm²", "r²SCAN+rVV10": -0.74, "rev-vdW-DF2": -0.65, "optB88-vdW": -0.91, "HSE06-D3(BJ)": -0.74, "ωB97M-V": -0.74}], "agreement": {"margin": 0.03, "all methods": {"on_each_member's_sign": {"agree": 10, "disagree": 0}, "on_each_pair's_order": {"agree": 33, "disagree": 4, "too_close_to_tell": 8}}, "rev-vdW-DF2 against r²SCAN+rVV10": {"on_each_member's_sign": {"agree": 10, "disagree": 0}, "on_each_pair's_order": {"agree": 38, "disagree": 0, "too_close_to_tell": 7}, "mean_difference": 0.187, "mean_absolute_difference_as_percent_of_the_mean_size": 15.2, "mean_absolute_difference_in_changes_between_members_as_percent_of_their_mean_size": 16.9}, "optB88-vdW against r²SCAN+rVV10": {"on_each_member's_sign": {"agree": 10, "disagree": 0}, "on_each_pair's_order": {"agree": 34, "disagree": 3, "too_close_to_tell": 8}, "mean_difference": 0.06, "mean_absolute_difference_as_percent_of_the_mean_size": 12.3, "mean_absolute_difference_in_changes_between_members_as_percent_of_their_mean_size": 39.1}, "HSE06-D3(BJ) against r²SCAN+rVV10": {"on_each_member's_sign": {"agree": 5, "disagree": 0}, "on_each_pair's_order": {"agree": 8, "disagree": 0, "too_close_to_tell": 2}, "mean_difference": 0.008, "mean_absolute_difference_as_percent_of_the_mean_size": 4.0, "mean_absolute_difference_in_changes_between_members_as_percent_of_their_mean_size": 27.8}, "ωB97M-V against r²SCAN+rVV10": {"on_each_member's_sign": {"agree": 5, "disagree": 0}, "on_each_pair's_order": {"agree": 9, "disagree": 0, "too_close_to_tell": 1}, "mean_difference": -0.006, "mean_absolute_difference_as_percent_of_the_mean_size": 1.5, "mean_absolute_difference_in_changes_between_members_as_percent_of_their_mean_size": 10.2}}}, {"quantity": "the energy of the fastest reaction's top, from the reactants, in eV", "methods_and_checks": ["Plane-wave PAW DFT on slabs in the DFT code. Learned potentials proposed the structures, r²SCAN+rVV10 converged them, and any other method is a single point on those. Energies have no zero-point terms. The fastest of the searched reactions is taken for each member, by transition-state theory at 250 °C and 10 Pa, so its sort can change along the series. No rate can exceed the gas's collisions with a site. A star marks what is bound to the surface, and an amorphous face is one small patch, whose sites may not be typical. A product can fall back until its by-product leaves, or until a further step uses it up, which is assumed to take a second. An H atom that splits off an arriving molecule on a metal is assumed not to return. This method's transition states missed our check against measurements: r²SCAN+rVV10 put 18 of 19, mostly of small molecules on silicon and metals, lower against the gas than experiments do, and was off by 0.38 eV on average (76% of their mean size, or 3.7 decades in a rate at 250 °C), and rev-vdW-DF2 by 0.30 eV (59%). A second check judged r²SCAN+rVV10's mean errors by pass marks that we fixed beforehand. Its measurements are mostly of small molecules, and its desorptions mostly of weakly bound ones, near 200 K. The 55 free-energy barriers to desorption from metals were 22% off, mostly too high, which passes, but is no better than guessing one value for all (rev-vdW-DF2 was 30% off, mostly too low, and misses). Without Au and Ag r²SCAN+rVV10's error is 32%, which would miss. The 31 on bare oxides and graphite were 18% off, which passes (rev-vdW-DF2 was 29% off, and misses). The 20 prefactors of desorption were 1.5 decades off, mostly too high, which only just passes, but is no better than guessing one value for all. The 16 free-energy barriers to a first reaction on metals were 26% off, mostly too low, which misses (rev-vdW-DF2 was 26% off, mostly too low, and misses). The 14 free-energy barriers to a layer's decomposition on metals were 51% off, mostly too high, which misses, and is no better than guessing one value for all (rev-vdW-DF2 was 50% off, and misses). The worst was four times too high, in a perfect layer that left its fragments no free site, and 3 more layers gave no value. The 10 chances that a precursor reacts at a collision were 4.2 decades off, too high in 8, which misses, and is no better than guessing one value for all (rev-vdW-DF2 was 4.0 decades off, too high in 8, and misses). About half of those references are our estimates from the dose that saturates a face, whereas the calculation is for its best site. The 12 chances that H₂ or CH₄ reacts at a collision with a metal were 1.6 decades off, too high in 12, which passes (rev-vdW-DF2 was 1.0 decades off, too high in 10, and passes). The 43 full layers' densities were 27% off, which misses. On metals the outcome was right for 42 of 43 molecules that react on heating, and 18 of 27 that leave whole, which misses. Another 5 of its slowest cases hadn't ended. No rate was checked for a precursor of Mo, Ru or Hf, on a native oxide, or for any precursor on a layer. These are calculated steps on ideal slabs, and no forecast of whether or where a film grows, even where the methods agree. A rule that we built on such steps called 22 of 50 published cases of selective deposition rightly (44%), where always saying “no selectivity” gets 25."], "members": [{"member": "amorphous Al₂O₃ with 7.2 OH per nm²", "note": "OH* + CF₃C₂H₄SH → C₃H₄F₃S* + H₂O.", "r²SCAN+rVV10": -0.12, "rev-vdW-DF2": 0.03, "optB88-vdW": -0.12, "HSE06-D3(BJ)": -0.09, "ωB97M-V": -0.05}, {"member": "amorphous HfO₂ with 6.7 OH per nm²", "note": "OH* + CF₃C₂H₄SH → C₃H₄F₃S* + H₂O. In r²SCAN+rVV10 its products lie 0.41 eV above that top, which can matter more to its rate. Another reaction is quicker, but mostly turns back (CF₃C₂H₄SH → C₃H₄F₃S* + H*, by S–H scission).", "rev-vdW-DF2": -0.28, "optB88-vdW": -0.42, "HSE06-D3(BJ)": -0.49, "ωB97M-V": -0.29}, {"member": "amorphous SiO₂ with 4.1 OH per nm²", "note": "OH* + CF₃C₂H₄SH → C₃H₄F₃S* + H₂O. Its top has no imaginary vibration among the atoms that were moved, so it's very flat, or needs more of the face to move.", "r²SCAN+rVV10": 0.67, "rev-vdW-DF2": 0.71, "optB88-vdW": 0.49, "HSE06-D3(BJ)": 0.67, "ωB97M-V": 0.77}, {"member": "amorphous Si₃N₄ with 4.3 NH₂ and 4.3 NH per nm²", "note": "NH₂* + CF₃C₂H₄SH → C₃H₄F₃S* + NH₃. Another reaction is quicker, but mostly turns back (CF₃C₂H₄SH → C₃H₄F₃S* + H*, by S–H scission, opening one of the face's Si–N bonds).", "r²SCAN+rVV10": 0.15, "rev-vdW-DF2": 0.14, "optB88-vdW": 0.03, "HSE06-D3(BJ)": 0.06, "ωB97M-V": 0.17}, {"member": "bare Cu(111)", "note": "CF₃C₂H₄SH → C₃H₄F₃S* + H*, by S–H scission.", "r²SCAN+rVV10": -0.59, "rev-vdW-DF2": -0.3, "optB88-vdW": -0.31}, {"member": "bare Mo(110)", "note": "CF₃C₂H₄SH → C₃H₄F₃S* + H*, by S–H scission.", "r²SCAN+rVV10": -1.73, "rev-vdW-DF2": -1.53, "optB88-vdW": -1.47}, {"member": "bare Ru(0001)", "note": "CF₃C₂H₄SH → C₃H₄F₃S* + H*, by S–H scission. A path with no barrier was found."}, {"member": "bare TiN(100)", "note": "CF₃C₂H₄SH → C₃H₄F₃S* + H*, by S–H scission, on the face's metal atoms.", "r²SCAN+rVV10": -0.43, "rev-vdW-DF2": -0.23, "optB88-vdW": -0.39}, {"member": "bare W(110)", "note": "CF₃C₂H₄SH → C₃H₄F₃S* + H*, by S–H scission. A path with no barrier was found."}, {"member": "methylated amorphous SiO₂ (a model of SiOCH), with 2.8 Si–CH₃ and 1.4 OH per nm²", "note": "OH* + CF₃C₂H₄SH → C₃H₄F₃S* + H₂O. Another reaction is quicker, but mostly turns back (CF₃C₂H₄SH → C₃H₄F₃S* + H*, by S–H scission, opening one of the face's Si–O bonds).", "r²SCAN+rVV10": 0.93, "rev-vdW-DF2": 0.94, "optB88-vdW": 0.85, "HSE06-D3(BJ)": 0.94, "ωB97M-V": 1.07}]}, {"quantity": "the fastest reaction's barrier from the bound molecule, in eV", "methods_and_checks": ["Plane-wave PAW DFT on slabs in the DFT code. Learned potentials proposed the structures, r²SCAN+rVV10 converged them, and any other method is a single point on those. Energies have no zero-point terms. The fastest of the searched reactions is taken for each member, by transition-state theory at 250 °C and 10 Pa, so its sort can change along the series. No rate can exceed the gas's collisions with a site. A star marks what is bound to the surface, and an amorphous face is one small patch, whose sites may not be typical. A product can fall back until its by-product leaves, or until a further step uses it up, which is assumed to take a second. An H atom that splits off an arriving molecule on a metal is assumed not to return. This method's transition states missed our check against measurements: r²SCAN+rVV10 put 18 of 19, mostly of small molecules on silicon and metals, lower against the gas than experiments do, and was off by 0.38 eV on average (76% of their mean size, or 3.7 decades in a rate at 250 °C), and rev-vdW-DF2 by 0.30 eV (59%). A second check judged r²SCAN+rVV10's mean errors by pass marks that we fixed beforehand. Its measurements are mostly of small molecules, and its desorptions mostly of weakly bound ones, near 200 K. The 55 free-energy barriers to desorption from metals were 22% off, mostly too high, which passes, but is no better than guessing one value for all (rev-vdW-DF2 was 30% off, mostly too low, and misses). Without Au and Ag r²SCAN+rVV10's error is 32%, which would miss. The 31 on bare oxides and graphite were 18% off, which passes (rev-vdW-DF2 was 29% off, and misses). The 20 prefactors of desorption were 1.5 decades off, mostly too high, which only just passes, but is no better than guessing one value for all. The 16 free-energy barriers to a first reaction on metals were 26% off, mostly too low, which misses (rev-vdW-DF2 was 26% off, mostly too low, and misses). The 14 free-energy barriers to a layer's decomposition on metals were 51% off, mostly too high, which misses, and is no better than guessing one value for all (rev-vdW-DF2 was 50% off, and misses). The worst was four times too high, in a perfect layer that left its fragments no free site, and 3 more layers gave no value. The 10 chances that a precursor reacts at a collision were 4.2 decades off, too high in 8, which misses, and is no better than guessing one value for all (rev-vdW-DF2 was 4.0 decades off, too high in 8, and misses). About half of those references are our estimates from the dose that saturates a face, whereas the calculation is for its best site. The 12 chances that H₂ or CH₄ reacts at a collision with a metal were 1.6 decades off, too high in 12, which passes (rev-vdW-DF2 was 1.0 decades off, too high in 10, and passes). The 43 full layers' densities were 27% off, which misses. On metals the outcome was right for 42 of 43 molecules that react on heating, and 18 of 27 that leave whole, which misses. Another 5 of its slowest cases hadn't ended. No rate was checked for a precursor of Mo, Ru or Hf, on a native oxide, or for any precursor on a layer. These are calculated steps on ideal slabs, and no forecast of whether or where a film grows, even where the methods agree. A rule that we built on such steps called 22 of 50 published cases of selective deposition rightly (44%), where always saying “no selectivity” gets 25."], "members": [{"member": "amorphous Al₂O₃ with 7.2 OH per nm²", "note": "OH* + CF₃C₂H₄SH → C₃H₄F₃S* + H₂O.", "r²SCAN+rVV10": 0.87, "rev-vdW-DF2": 0.88, "optB88-vdW": 0.94, "HSE06-D3(BJ)": 0.89, "ωB97M-V": 0.97}, {"member": "amorphous HfO₂ with 6.7 OH per nm²", "note": "OH* + CF₃C₂H₄SH → C₃H₄F₃S* + H₂O. In r²SCAN+rVV10 its products lie 0.41 eV above that top, which can matter more to its rate. Another reaction is quicker, but mostly turns back (CF₃C₂H₄SH → C₃H₄F₃S* + H*, by S–H scission).", "rev-vdW-DF2": 0.63, "optB88-vdW": 0.75, "HSE06-D3(BJ)": 0.65, "ωB97M-V": 0.88}, {"member": "amorphous SiO₂ with 4.1 OH per nm²", "note": "OH* + CF₃C₂H₄SH → C₃H₄F₃S* + H₂O. Its top has no imaginary vibration among the atoms that were moved, so it's very flat, or needs more of the face to move.", "r²SCAN+rVV10": 1.49, "rev-vdW-DF2": 1.39, "optB88-vdW": 1.44, "HSE06-D3(BJ)": 1.43, "ωB97M-V": 1.61}, {"member": "amorphous Si₃N₄ with 4.3 NH₂ and 4.3 NH per nm²", "note": "NH₂* + CF₃C₂H₄SH → C₃H₄F₃S* + NH₃. Another reaction is quicker, but mostly turns back (CF₃C₂H₄SH → C₃H₄F₃S* + H*, by S–H scission, opening one of the face's Si–N bonds).", "r²SCAN+rVV10": 0.94, "rev-vdW-DF2": 0.86, "optB88-vdW": 0.91, "HSE06-D3(BJ)": 0.92, "ωB97M-V": 0.95}, {"member": "bare Cu(111)", "note": "CF₃C₂H₄SH → C₃H₄F₃S* + H*, by S–H scission.", "r²SCAN+rVV10": 0.39, "rev-vdW-DF2": 0.44, "optB88-vdW": 0.52}, {"member": "bare Mo(110)", "note": "CF₃C₂H₄SH → C₃H₄F₃S* + H*, by S–H scission.", "r²SCAN+rVV10": 0.18, "rev-vdW-DF2": 0.18, "optB88-vdW": 0.22}, {"member": "bare TiN(100)", "note": "CF₃C₂H₄SH → C₃H₄F₃S* + H*, by S–H scission, on the face's metal atoms.", "r²SCAN+rVV10": 0.56, "rev-vdW-DF2": 0.58, "optB88-vdW": 0.58}, {"member": "methylated amorphous SiO₂ (a model of SiOCH), with 2.8 Si–CH₃ and 1.4 OH per nm²", "note": "OH* + CF₃C₂H₄SH → C₃H₄F₃S* + H₂O. Another reaction is quicker, but mostly turns back (CF₃C₂H₄SH → C₃H₄F₃S* + H*, by S–H scission, opening one of the face's Si–O bonds).", "r²SCAN+rVV10": 1.67, "rev-vdW-DF2": 1.6, "optB88-vdW": 1.76, "HSE06-D3(BJ)": 1.68, "ωB97M-V": 1.82}]}, {"quantity": "the fastest reaction's effective free-energy barrier G at 250 °C and 10 Pa, in eV, such that its rate for a site is (kT/h) exp(−G/kT)", "methods_and_checks": ["Plane-wave PAW DFT on slabs in the DFT code. Learned potentials proposed the structures, r²SCAN+rVV10 converged them, and any other method is a single point on those. Energies have no zero-point terms. The fastest of the searched reactions is taken for each member, by transition-state theory at 250 °C and 10 Pa, so its sort can change along the series. No rate can exceed the gas's collisions with a site. A star marks what is bound to the surface, and an amorphous face is one small patch, whose sites may not be typical. A product can fall back until its by-product leaves, or until a further step uses it up, which is assumed to take a second. An H atom that splits off an arriving molecule on a metal is assumed not to return. This method's transition states missed our check against measurements: r²SCAN+rVV10 put 18 of 19, mostly of small molecules on silicon and metals, lower against the gas than experiments do, and was off by 0.38 eV on average (76% of their mean size, or 3.7 decades in a rate at 250 °C), and rev-vdW-DF2 by 0.30 eV (59%). A second check judged r²SCAN+rVV10's mean errors by pass marks that we fixed beforehand. Its measurements are mostly of small molecules, and its desorptions mostly of weakly bound ones, near 200 K. The 55 free-energy barriers to desorption from metals were 22% off, mostly too high, which passes, but is no better than guessing one value for all (rev-vdW-DF2 was 30% off, mostly too low, and misses). Without Au and Ag r²SCAN+rVV10's error is 32%, which would miss. The 31 on bare oxides and graphite were 18% off, which passes (rev-vdW-DF2 was 29% off, and misses). The 20 prefactors of desorption were 1.5 decades off, mostly too high, which only just passes, but is no better than guessing one value for all. The 16 free-energy barriers to a first reaction on metals were 26% off, mostly too low, which misses (rev-vdW-DF2 was 26% off, mostly too low, and misses). The 14 free-energy barriers to a layer's decomposition on metals were 51% off, mostly too high, which misses, and is no better than guessing one value for all (rev-vdW-DF2 was 50% off, and misses). The worst was four times too high, in a perfect layer that left its fragments no free site, and 3 more layers gave no value. The 10 chances that a precursor reacts at a collision were 4.2 decades off, too high in 8, which misses, and is no better than guessing one value for all (rev-vdW-DF2 was 4.0 decades off, too high in 8, and misses). About half of those references are our estimates from the dose that saturates a face, whereas the calculation is for its best site. The 12 chances that H₂ or CH₄ reacts at a collision with a metal were 1.6 decades off, too high in 12, which passes (rev-vdW-DF2 was 1.0 decades off, too high in 10, and passes). The 43 full layers' densities were 27% off, which misses. On metals the outcome was right for 42 of 43 molecules that react on heating, and 18 of 27 that leave whole, which misses. Another 5 of its slowest cases hadn't ended. No rate was checked for a precursor of Mo, Ru or Hf, on a native oxide, or for any precursor on a layer. These are calculated steps on ideal slabs, and no forecast of whether or where a film grows, even where the methods agree. A rule that we built on such steps called 22 of 50 published cases of selective deposition rightly (44%), where always saying “no selectivity” gets 25."], "members": [{"member": "amorphous Al₂O₃ with 7.2 OH per nm²", "note": "OH* + CF₃C₂H₄SH → C₃H₄F₃S* + H₂O. In r²SCAN+rVV10 that rate is 10^-2.0 s⁻¹.", "rev-vdW-DF2": 1.7, "HSE06-D3(BJ)": 1.58, "ωB97M-V": 1.63}, {"member": "amorphous HfO₂ with 6.7 OH per nm²", "note": "OH* + CF₃C₂H₄SH → C₃H₄F₃S* + H₂O. In r²SCAN+rVV10 its products lie 0.41 eV above that top, which can matter more to its rate. Another reaction is quicker, but mostly turns back (CF₃C₂H₄SH → C₃H₄F₃S* + H*, by S–H scission). In r²SCAN+rVV10 that rate is 10^2.3 s⁻¹.", "rev-vdW-DF2": 1.21, "optB88-vdW": 1.09, "HSE06-D3(BJ)": 1.0, "ωB97M-V": 1.19}, {"member": "amorphous SiO₂ with 4.1 OH per nm²", "note": "OH* + CF₃C₂H₄SH → C₃H₄F₃S* + H₂O. Its top has no imaginary vibration among the atoms that were moved, so it's very flat, or needs more of the face to move. In r²SCAN+rVV10 that rate is 10^-8.4 s⁻¹.", "rev-vdW-DF2": 2.26, "optB88-vdW": 2.04, "ωB97M-V": 2.32}, {"member": "amorphous Si₃N₄ with 4.3 NH₂ and 4.3 NH per nm²", "note": "NH₂* + CF₃C₂H₄SH → C₃H₄F₃S* + NH₃. Another reaction is quicker, but mostly turns back (CF₃C₂H₄SH → C₃H₄F₃S* + H*, by S–H scission, opening one of the face's Si–N bonds). In r²SCAN+rVV10 that rate is 10^-4.6 s⁻¹.", "r²SCAN+rVV10": 1.83, "rev-vdW-DF2": 1.82, "optB88-vdW": 1.71, "HSE06-D3(BJ)": 1.74, "ωB97M-V": 1.86}, {"member": "bare Cu(111)", "note": "CF₃C₂H₄SH → C₃H₄F₃S* + H*, by S–H scission. In r²SCAN+rVV10 that rate is 10^4.3 s⁻¹. By r²SCAN+rVV10 at 250 °C its H could return within a second, so its rate holds only if that H is carried off.", "r²SCAN+rVV10": 0.91, "rev-vdW-DF2": 1.06, "optB88-vdW": 1.05}, {"member": "bare Mo(110)", "note": "CF₃C₂H₄SH → C₃H₄F₃S* + H*, by S–H scission. In r²SCAN+rVV10 that rate is 10^4.3 s⁻¹.", "r²SCAN+rVV10": 0.91, "rev-vdW-DF2": 0.91, "optB88-vdW": 0.91}, {"member": "bare Ru(0001)", "note": "CF₃C₂H₄SH → C₃H₄F₃S* + H*, by S–H scission. A path with no barrier was found. In r²SCAN+rVV10 that rate is 10^4.3 s⁻¹.", "r²SCAN+rVV10": 0.91, "rev-vdW-DF2": 0.91, "optB88-vdW": 0.91}, {"member": "bare TiN(100)", "note": "CF₃C₂H₄SH → C₃H₄F₃S* + H*, by S–H scission, on the face's metal atoms. In r²SCAN+rVV10 that rate is 10^3.9 s⁻¹. By r²SCAN+rVV10 at 250 °C its H could return within a second, so its rate holds only if that H is carried off.", "r²SCAN+rVV10": 0.95, "rev-vdW-DF2": 1.13, "optB88-vdW": 0.98}, {"member": "bare W(110)", "note": "CF₃C₂H₄SH → C₃H₄F₃S* + H*, by S–H scission. A path with no barrier was found. In r²SCAN+rVV10 that rate is 10^4.3 s⁻¹.", "r²SCAN+rVV10": 0.91, "rev-vdW-DF2": 0.91, "optB88-vdW": 0.91}, {"member": "methylated amorphous SiO₂ (a model of SiOCH), with 2.8 Si–CH₃ and 1.4 OH per nm²", "note": "OH* + CF₃C₂H₄SH → C₃H₄F₃S* + H₂O. Another reaction is quicker, but mostly turns back (CF₃C₂H₄SH → C₃H₄F₃S* + H*, by S–H scission, opening one of the face's Si–O bonds). In r²SCAN+rVV10 that rate is 10^-10.9 s⁻¹.", "r²SCAN+rVV10": 2.48, "rev-vdW-DF2": 2.49, "optB88-vdW": 2.4, "HSE06-D3(BJ)": 2.49, "ωB97M-V": 2.62}]}]}